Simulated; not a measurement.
{"material": "amorphous Hf₄₉Sc₃₅La₁₆ oxide", "nominal_atomic_percent": {"Hf": 17.85, "La": 5.83, "O": 63.57, "Sc": 12.75}, "how_its_cells_were_made": "The learned potential PET-MAD-S 1.6 cooled 6 melts of about 100 atoms (starting temperature 4200 to 4500 K) at 92 to 98 K/ps, with its pressure corrected to DFT's, to 45% of their starting temperature, and then to 300 K in a few ps. VASP, in r²SCAN+rVV10 without spin, then relaxed each glass's atoms and volume at 0 K. Springs kept the hot anions from pairing. So fast a quench leaves more disorder than a real glass has, and the composition may really crystallise or unmix.", "cell": "Number 4 of 6. One cell's values scatter about the glass's.", "atoms_in_the_cell": {"Hf": 18, "La": 5, "O": 63, "Sc": 13}, "structure": {"method": "A learned potential's quench, last relaxed in r²SCAN+rVV10 by our DFT code.", "cubic_cell_side_angstrom": 10.768, "positions_angstrom": {"Hf": [[9.09, 8.1, 4.29], [7.45, 7.97, 8.64], [0.76, 10.53, 6.82], [1.36, 2.03, 9.44], [10.13, 2.87, 7.03], [6.58, 2.12, 2.08], [6.28, 9.79, 6.21], [5.57, 6.75, 4.98], [7.03, 1.91, 8.06], [0.25, 7.33, 7.55], [5.46, 2.68, 4.78], [3.26, 8.81, 1.21], [0.29, 5.29, 4.98], [1.22, 3.42, 1.76], [4.21, 5.04, 2.06], [3.43, 1.24, 1.83], [0.36, 6.59, 1.98], [5.45, 6.2, 10.32]], "La": [[2.61, 8.05, 4.92], [3.29, 4.63, 7.01], [9.56, 4.98, 9.93], [7.97, 5.22, 2.49], [7.59, 5.19, 6.92]], "O": [[6.19, 5.99, 1.39], [6.6, 7.76, 6.79], [8.11, 3.04, 1.26], [10.51, 1.1, 8.21], [5.55, 8.13, 9.43], [9.78, 0.73, 2.84], [9.41, 4.34, 5.79], [2.46, 10.59, 0.59], [8.38, 1.69, 6.55], [0.12, 2.32, 0.35], [0.68, 3.72, 3.65], [7.87, 1.16, 9.81], [7.85, 9.21, 10.2], [2.66, 2.44, 0.24], [1.69, 1.32, 2.87], [2.09, 5.24, 1.27], [2.86, 8.46, 9.75], [3.93, 6.92, 0.88], [10.02, 7.12, 5.79], [2.53, 9.38, 2.98], [4.12, 6.9, 6.39], [4.97, 1.16, 3.28], [4.23, 6.32, 3.62], [1.45, 6.49, 3.7], [7.12, 5.97, 9.29], [5.33, 0.89, 8.95], [3.07, 2.61, 8.39], [7.36, 2.07, 4.01], [10.35, 8.6, 2.68], [7.79, 9.92, 4.73], [2.02, 0.22, 8.58], [9.35, 6.9, 0.73], [10.55, 9.23, 8.36], [5.2, 1.63, 0.66], [8.53, 3.51, 8.28], [1.8, 8.68, 7.03], [10.17, 10.33, 0.11], [1.32, 7.94, 0.77], [7.72, 8.34, 2.61], [10.62, 9.67, 5.04], [5.76, 3.82, 2.94], [0.44, 3.6, 8.67], [1.18, 3.66, 6.14], [10.74, 1.43, 5.58], [3.24, 3.27, 2.58], [5.8, 1.15, 6.28], [3.66, 2.63, 5.62], [0.72, 6.3, 9.2], [4.65, 4.39, 0.11], [5.37, 8.79, 4.53], [2.35, 0.41, 5.84], [4.47, 9.74, 7.06], [7.51, 6.57, 4.61], [9.09, 6.85, 8.19], [7.6, 9.97, 7.75], [1.5, 6.14, 6.41], [10.44, 4.74, 1.36], [3.8, 6.07, 8.95], [5.65, 4.61, 5.58], [5.07, 9.71, 1.32], [7.39, 0.26, 1.59], [9.75, 6.23, 3.48], [5.79, 3.45, 8.24]], "Sc": [[0.6, 10.32, 3.21], [9.28, 1.31, 0.98], [8.97, 8.77, 1.1], [3.81, 0.92, 7.22], [1.24, 9.61, 9.98], [6.37, 9.71, 2.95], [3.94, 8.1, 8.1], [1.76, 2.26, 4.8], [4.53, 2.72, 9.8], [6.22, 10.64, 10.53], [8.88, 0.93, 4.7], [9.14, 10.54, 9.07], [2.34, 6.45, 10.31]]}}, "density": {"method": "The volume that VASP's r²SCAN+rVV10 gave after the learned potential's quench.", "known_error": "It was 4% from the measured density (root mean square) in 45 oxide glasses and dense films.", "g_per_cm3": 7.31}, "thermal_conductivity": {"method": "Calculated by the harmonic theory of Allen and Feldman, in r²SCAN+rVV10 without spin, by our plane-wave PAW DFT code. That relaxed the cell's atoms again at its volume, to 0.003 eV/Å, and found its force constants by perturbation theory, at 500 eV and Γ. They were interpolated to 4×4×4 wavevectors, with the long-ranged forces of the Born charges. A mode's diffusivity sums its couplings to the others by the heat flux, and we gave that sum's delta function a Gaussian's standard deviation of 1.1 meV, which is four spacings of the lower half of the modes. The modes have Bose–Einstein statistics, and the structure is frozen at every temperature. Anharmonicity, the long free paths of sound waves, any electrons' heat and a film's interfaces are left out.", "known_error": "It usually reads low, and it failed its check on films. For about 55 bulk oxide glasses at room temperature, it gave a median 0.8 of the measured value, and 0.65 to 1.1 for eight in ten. About a quarter of those were measured as diffusivities, which we multiplied by our own heat capacities. For 19 oxide and nitride films the median was 0.8 too, but that range was 0.5 to 1.6, and it predicted the changes between one laboratory's films no better than assuming none. In–Zn and In–Ga–Zn oxides read 0.45 to 0.75, and no oxide of Hf or Zr could be checked. Other temperatures are nearly unchecked, and the cold values can be much lower still, as Si₃N₄'s was at 100 K.", "at_300_k_w_per_m_k": 0.846, "along_x_y_and_z_at_300_k_w_per_m_k": [0.853, 0.822, 0.862], "by_temperature_w_per_m_k": {"100 K": 0.391, "150 K": 0.562, "200 K": 0.691, "250 K": 0.782, "300 K": 0.846, "400 K": 0.924, "500 K": 0.966, "600 K": 0.992}}, "dielectric_response": {"method": "Perturbation theory in r²SCAN+rVV10 by our DFT code, on a shifted 2×2×2 mesh, with the ions' part from the harmonic modes at Γ. One soft mode can dominate that part in a cell.", "known_error": "These weren't themselves checked against measurements. In 356 oxide cells both constants were a median 2% above those of a method in VASP, whose static constant erred by about 25% against measured oxides. That one was 1.6 to 1.8 times too high for five of nine films with much La or Zr, and only 0.4 to 0.6 of the four highest measured constants, those of Nb₂O₅, SrTa₂O₆, LaLuO₃ and a bismuth borate.", "electronic_dielectric_constant": 4.39, "static_dielectric_constant": 22.5, "mean_born_charges_e": {"Hf": 4.88, "La": 4.29, "O": -2.53, "Sc": 3.84}}, "run_times": ["r²SCAN+rVV10 relaxation, perturbation theory with a field and Allen–Feldman sums in our DFT code (99 atoms): 703 s on 16 vCPUs (AMD EPYC)."]}